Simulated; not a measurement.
{"what": "Decomposition of Zr(CH3O)(MeCp)2(CH3) in the gas", "formula": "ZrC14H20O", "abbreviations": {"MeCp": "methylcyclopentadienyl, C6H7"}, "about": "The first step by which one uncharged molecule falls into two, in the gas, which competes with atomic layer deposition. Routes of several steps, chains of radicals, reactions between molecules and those on surfaces weren't searched, and any of them can be far faster. The molecule is a precursor, a co-reactant or a possible by-product of a cycle that deposits a conductor, and may never have been made. Formulas show which atoms are joined, and no multiple bonds.", "method": {"program": "The DFT code, in Gaussian basis sets, with all electrons and scalar relativity (X2C), but for the values that are marked as in plane waves.", "search": "The learned potential OrbMol-v2 searched each species' shapes, conformers and spins. It also ranked the breaking of every bond outside a ring, and the usual eliminations, in which an atom or group moves through a ring of up to six to another that then leaves. It sought the saddles of up to six with low products. DFT followed the loss of each ligand from a metal, and what the potential found likeliest of the rest. Retro-ene steps, those that break two bonds of a ring, and most within one alkyl group weren't searched.", "structures": "The lowest few forms of each low spin, and the saddles, were relaxed in PBE0-D3(BJ), which also gave the harmonic vibrations. That used x2c-TZVPPall on C and H, and the energies' basis on other atoms.", "energies": "Single points on those structures, each with a search for lower electronic states, in x2c-TZVPPall (quadruple zeta from K on) with added diffuse functions, and with no counterpoise correction. Open shells are unrestricted, and so is a singlet where that lowers it. Each species has the spin that is lowest in ωB97M-V, which is the main method, and a saddle has the molecule's. ωB97M(2) is a double hybrid, which can fail badly for a partly filled d shell.", "plane_waves": "Four functionals that are used on metals' surfaces are shown for comparison, and enter no rate. They are PAW single points on the same structures and spins, with 10 Å or more between periodic images, and cutoffs centred on 510 or 570 eV. RPBE has no dispersion, and optB88-vdW is close kin to rev-vdW-DF2, so their agreement shows little.", "thermal_terms": "An ideal gas of rigid rotors with unscaled harmonic vibrations, in one conformer. The entropy of modes under about 100 cm⁻¹ is damped by Grimme's formula. All the methods share these terms, and the spin–orbit shift.", "charges_and_bond_orders": "Intrinsic charges come from the DFT code's own form of intrinsic atomic orbitals, and bond orders are Wiberg–Mayer indices in similar orbitals.", "rates": "A channel with a saddle has transition-state theory's rate, with no tunnelling. One without is a rough ceiling, as no path was calculated: the equilibrium constant, times the rate at which its products would rejoin at every collision of hard spheres 5 Å across. That ceiling and kT/h cap every channel. A barrier to rejoining, a change of spin or the need to line up can make the real rate lower by powers of ten. Each is then slowed to 100 Pa of N2 by Lindemann and Hinshelwood's formula, with strong collisions and harmonic states. They're forward rates alone, and an error of 10 kJ/mol changes one 8-fold at 300 °C. The shared entropies' error can be tenfold too, and isn't in the spread."}, "check_against_measurements": "A check on 9 measured activation energies (of β-hydride elimination from alkyls of B, Al and Ga, and of the decay of SiH4, Si2H6 and GeH4) missed its marks, as only 5 gave a saddle in PBE0. With ωB97M-V added for such saddles, 9 of the same cases give one, and ωB97M-V is off by a mean of 10 kJ/mol (6.3%), and most on Si2H6, whose saddle lies under its products. Its changes between like molecules are 83% off, and too few are clear for a verdict. On 30 measured transition metals' bond enthalpies (nearly all to F, Cl or methyl, and none of them to Zr or Hf), ωB97M-V is off by a mean of 18 kJ/mol (4.8%), and passes the marks that were set beforehand. Those had too few cases like this molecule's fastest channel to check it. Against 5 measured rates of silanes' and aluminium alkyls' eliminations at high pressure, the rates were off by a mean factor of 18.1 in ωB97M-V, 19.8 in PBE0-D3(BJ) and 86.0 in r²SCAN-D4. As free-energy barriers, in ωB97M-V, 8 differences between them of over 0.2 eV (0.68 on average) were 29% off, and 100% had the right sign. So ωB97M-V missed our pass mark (tenfold, with differences under 50% off and 85% right in sign). No transition metal's rate was checked, nor the slowing at low pressure.", "searched": {"starts_of_the_molecule": 36, "channels_ranked_by_the_learned_potential": 50, "saddles_sought": 6, "saddles_that_it_found": 6}, "channels": [{"reaction": "Zr(CH3O)(MeCp)2(CH3) → Zr(HCHO)(MeCp)2 + CH4", "how": "H moves from C to C through a ring of 5 atoms, and the bond between that C and Zr breaks", "products_less_the_molecule": {"enthalpy_at_298_K_kJ_per_mol": {"ωB97M-V": 86.1, "PBE0-D3(BJ)": 81.4, "r²SCAN-D4": 77.4, "ωB97M(2)": 80.4}, "agreement": "They agree on its sign, and span 9 kJ/mol, or 10% of ωB97M-V's.", "the_same_in_plane_waves": {"rev-vdW-DF2": 73.9, "r²SCAN+rVV10": 78.9, "optB88-vdW": 80.2, "RPBE": 44.6}, "PBE0-D3(BJ)_entropy_at_298_K_and_1_bar_J_per_mol_K": 114}, "saddle": {"notes": "It's the lowest of 32 tries with the learned potential, refined in PBE0-D3(BJ). Only the potential's own saddle, which lies close by, was followed downhill to both sides.", "over_the_molecule": {"enthalpy_at_298_K_kJ_per_mol": {"ωB97M-V": 144.4, "PBE0-D3(BJ)": 126.2, "r²SCAN-D4": 122.1, "ωB97M(2)": 138.8}, "agreement": "They agree on its sign, and span 22 kJ/mol, or 15% of ωB97M-V's.", "the_same_in_plane_waves": {"rev-vdW-DF2": 115.3, "r²SCAN+rVV10": 121.0, "optB88-vdW": 123.9, "RPBE": 127.2}, "PBE0-D3(BJ)_entropy_at_298_K_and_1_bar_J_per_mol_K": -30}, "in_PBE0-D3(BJ)": {"imaginary_wavenumber_cm⁻¹": 1178, "breaking": [{"bond": "C–H", "length_Å": 1.585, "PBE0_order": 0.3}, {"bond": "Zr–C", "length_Å": 2.506, "PBE0_order": 0.45}], "forming": [{"bond": "C–H", "length_Å": 1.394, "PBE0_order": 0.43}], "atoms_Å": "Zr 0.000 0.000 0.000; C 0.061 -2.502 -0.122; H 0.773 -2.534 0.704; H 0.519 -3.031 -0.960; H -0.829 -3.050 0.189; C 1.243 2.662 -1.992; H 1.117 3.547 -1.366; H 0.284 2.439 -2.465; H 1.970 2.903 -2.770; C 1.703 1.500 -1.183; C 2.012 1.500 0.191; H 1.954 2.360 0.842; C 2.444 0.201 0.563; H 2.771 -0.107 1.545; C 2.392 -0.607 -0.584; H 2.658 -1.650 -0.637; C 1.909 0.180 -1.652; H 1.742 -0.158 -2.664; C -3.172 1.600 0.487; H -2.804 2.517 0.030; H -3.984 1.857 1.173; H -3.583 0.980 -0.309; C -2.088 0.891 1.218; C -2.006 -0.495 1.458; H -2.720 -1.231 1.121; C -0.854 -0.752 2.247; H -0.537 -1.716 2.611; C -0.202 0.469 2.460; H 0.709 0.616 3.019; C -0.948 1.481 1.800; H -0.710 2.534 1.778; C -1.295 -0.451 -1.804; H -0.869 -0.749 -2.769; H -2.322 -0.824 -1.697; H -0.574 -1.554 -0.922; O -1.124 0.864 -1.478"}}, "forward_rate_at_300_°C": {"log10_per_s_in_100_Pa_of_N2": {"ωB97M-V": -1.5, "PBE0-D3(BJ)": 0.2, "r²SCAN-D4": 0.6, "ωB97M(2)": -0.9}, "in_ωB97M-V": {"at_high_pressure": {"log10_per_s": -1.5, "Arrhenius_energy_kJ_per_mol": 151, "log10_of_the_prefactor_per_s": 12.3}, "log10_of_the_share_of_10_Pa_of_this_reactant_that_this_step_alone_would_split_at_equilibrium": 0.0}}}, {"reaction": "Zr(CH3O)(MeCp)2(CH3) → Zr(CH3O)(MeCp)2 + CH3", "how": "a ligand leaves the metal", "products_less_the_molecule": {"enthalpy_at_298_K_kJ_per_mol": {"ωB97M-V": 250.7, "PBE0-D3(BJ)": 238.5, "r²SCAN-D4": 228.3, "ωB97M(2)": 252.5}, "agreement": "They agree on its sign, and span 24 kJ/mol, or 10% of ωB97M-V's.", "the_same_in_plane_waves": {"rev-vdW-DF2": 246.9, "r²SCAN+rVV10": 229.9, "optB88-vdW": 246.7, "RPBE": 200.8}, "PBE0-D3(BJ)_entropy_at_298_K_and_1_bar_J_per_mol_K": 178}, "ceiling_on_the_forward_rate_at_300_°C": {"log10_per_s_in_100_Pa_of_N2": {"ωB97M-V": -3.7, "PBE0-D3(BJ)": -2.6, "r²SCAN-D4": -1.6, "ωB97M(2)": -3.9}, "in_ωB97M-V": {"at_high_pressure": {"log10_per_s": -3.7, "Arrhenius_energy_kJ_per_mol": 246, "log10_of_the_prefactor_per_s": 18.7}, "log10_of_the_share_of_10_Pa_of_this_reactant_that_this_step_alone_would_split_at_equilibrium": -4.8}}}, {"reaction": "Zr(CH3O)(MeCp)2(CH3) → Zr(cyclo[C(CH2)CHCHCHCH])(MeCp)(CH3) + CH3OH", "how": "H moves from C to O through a ring of 5 atoms, and the bond between that O and Zr breaks", "products_less_the_molecule": {"enthalpy_at_298_K_kJ_per_mol": {"ωB97M-V": 228.4, "PBE0-D3(BJ)": 219.3, "r²SCAN-D4": 226.8, "ωB97M(2)": 224.7}, "agreement": "They agree on its sign, and span 9 kJ/mol, or 4% of ωB97M-V's.", "the_same_in_plane_waves": {"rev-vdW-DF2": 217.8, "r²SCAN+rVV10": 228.2, "optB88-vdW": 228.2, "RPBE": 180.1}, "PBE0-D3(BJ)_entropy_at_298_K_and_1_bar_J_per_mol_K": 157}, "saddle": {"notes": "It's the lowest of 24 tries with the learned potential, refined in PBE0-D3(BJ). It was followed downhill to both sides in PBE0-D3(BJ). In ωB97M-V's enthalpy it lies below the separate products.", "over_the_molecule": {"enthalpy_at_298_K_kJ_per_mol": {"ωB97M-V": 190.4, "PBE0-D3(BJ)": 177.0, "r²SCAN-D4": 174.5, "ωB97M(2)": 188.2}, "agreement": "They agree on its sign, and span 16 kJ/mol, or 8% of ωB97M-V's.", "the_same_in_plane_waves": {"rev-vdW-DF2": 167.6, "r²SCAN+rVV10": 172.8, "optB88-vdW": 175.1, "RPBE": 181.5}, "PBE0-D3(BJ)_entropy_at_298_K_and_1_bar_J_per_mol_K": -26}, "in_PBE0-D3(BJ)": {"imaginary_wavenumber_cm⁻¹": 1153, "breaking": [{"bond": "C–H", "length_Å": 1.515, "PBE0_order": 0.33}, {"bond": "Zr–O", "length_Å": 2.241, "PBE0_order": 0.4}], "forming": [{"bond": "O–H", "length_Å": 1.155, "PBE0_order": 0.46}], "atoms_Å": "Zr 0.000 0.000 0.000; C 0.118 -2.251 -0.381; H 0.792 -2.785 0.295; H 0.472 -2.425 -1.403; H -0.868 -2.714 -0.283; C 0.945 2.438 -2.393; H 0.386 3.240 -1.910; H 0.273 1.925 -3.081; H 1.745 2.895 -2.981; C 1.512 1.492 -1.390; C 1.764 1.759 -0.025; H 1.566 2.697 0.472; C 2.356 0.612 0.557; H 2.675 0.514 1.583; C 2.458 -0.372 -0.442; H 2.846 -1.370 -0.317; C 1.928 0.166 -1.634; H 1.821 -0.359 -2.571; C -2.002 1.799 -0.044; H -1.654 2.829 -0.001; H -3.034 1.753 -0.401; H -1.628 0.931 -1.228; C -1.752 1.011 1.157; C -2.060 -0.380 1.233; H -2.835 -0.877 0.669; C -1.120 -1.012 2.075; H -1.085 -2.065 2.308; C -0.225 -0.039 2.538; H 0.595 -0.209 3.219; C -0.618 1.209 1.993; H -0.122 2.154 2.145; C -2.254 -0.840 -2.345; H -2.419 -0.651 -3.409; H -3.205 -0.695 -1.820; H -1.946 -1.880 -2.217; O -1.265 0.027 -1.849"}}, "forward_rate_at_300_°C": {"log10_per_s_in_100_Pa_of_N2": {"ωB97M-V": -5.4, "PBE0-D3(BJ)": -4.2, "r²SCAN-D4": -4.0, "ωB97M(2)": -5.2}, "in_ωB97M-V": {"at_high_pressure": {"log10_per_s": -5.4, "Arrhenius_energy_kJ_per_mol": 198, "log10_of_the_prefactor_per_s": 12.6}, "log10_of_the_share_of_10_Pa_of_this_reactant_that_this_step_alone_would_split_at_equilibrium": -4.2}}}, {"reaction": "Zr(CH3O)(MeCp)2(CH3) → Zr(CH3O)(MeCp)(CH3) + MeCp", "how": "a ligand leaves the metal", "products_less_the_molecule": {"enthalpy_at_298_K_kJ_per_mol": {"ωB97M-V": 387.4, "PBE0-D3(BJ)": 371.9, "r²SCAN-D4": 362.2, "ωB97M(2)": 399.3}, "agreement": "They agree on its sign, and span 37 kJ/mol, or 10% of ωB97M-V's.", "the_same_in_plane_waves": {"rev-vdW-DF2": 369.2, "r²SCAN+rVV10": 369.5, "optB88-vdW": 369.7, "RPBE": 281.0}, "spin–orbit_shift_within_those_kJ_per_mol (self-consistent two-component PBE0's)": -0.1, "PBE0-D3(BJ)_entropy_at_298_K_and_1_bar_J_per_mol_K": 240}, "ceiling_on_the_forward_rate_at_300_°C": {"log10_per_s_in_100_Pa_of_N2": {"ωB97M-V": -13.2, "PBE0-D3(BJ)": -11.8, "r²SCAN-D4": -10.9, "ωB97M(2)": -14.3}, "in_ωB97M-V": {"at_high_pressure": {"log10_per_s": -13.2, "Arrhenius_energy_kJ_per_mol": 382, "log10_of_the_prefactor_per_s": 21.6}, "log10_of_the_share_of_10_Pa_of_this_reactant_that_this_step_alone_would_split_at_equilibrium": -9.4}}}, {"reaction": "Zr(CH3O)(MeCp)2(CH3) → Zr(MeCp)2(CH3) + CH3O", "how": "a ligand leaves the metal", "products_less_the_molecule": {"enthalpy_at_298_K_kJ_per_mol": {"ωB97M-V": 421.3, "PBE0-D3(BJ)": 403.1, "r²SCAN-D4": 406.6, "ωB97M(2)": 430.4}, "agreement": "They agree on its sign, and span 27 kJ/mol, or 6% of ωB97M-V's.", "the_same_in_plane_waves": {"rev-vdW-DF2": 420.9, "r²SCAN+rVV10": 409.2, "optB88-vdW": 424.5, "RPBE": 360.2}, "spin–orbit_shift_within_those_kJ_per_mol (self-consistent two-component PBE0's)": -0.8, "PBE0-D3(BJ)_entropy_at_298_K_and_1_bar_J_per_mol_K": 185}, "ceiling_on_the_forward_rate_at_300_°C": {"log10_per_s_in_100_Pa_of_N2": {"ωB97M-V": -18.8, "PBE0-D3(BJ)": -17.2, "r²SCAN-D4": -17.5, "ωB97M(2)": -19.6}, "in_ωB97M-V": {"at_high_pressure": {"log10_per_s": -18.8, "Arrhenius_energy_kJ_per_mol": 420, "log10_of_the_prefactor_per_s": 19.4}, "log10_of_the_share_of_10_Pa_of_this_reactant_that_this_step_alone_would_split_at_equilibrium": -12.3}}}], "these_channels_together": {"conditions": "10 Pa of the vapour in 100 Pa of N2. In ωB97M-V at 300 °C the fastest is Zr(CH3O)(MeCp)2(CH3) → Zr(HCHO)(MeCp)2 + CH4, which has the rate of its saddle. It's for single molecules, with no oligomer counted.", "fastest_of_them_at_300_°C": "the same in every method", "log10_of_the_forward_rate_per_s": {"100 °C": {"ωB97M-V": -8.8, "PBE0-D3(BJ)": -6.3, "r²SCAN-D4": -5.7, "ωB97M(2)": -8.0}, "200 °C": {"ωB97M-V": -4.4, "PBE0-D3(BJ)": -2.4, "r²SCAN-D4": -1.9, "ωB97M(2)": -3.7}, "300 °C": {"ωB97M-V": -1.5, "PBE0-D3(BJ)": 0.2, "r²SCAN-D4": 0.6, "ωB97M(2)": -0.9}, "400 °C": {"ωB97M-V": 0.6, "PBE0-D3(BJ)": 2.0, "r²SCAN-D4": 2.4, "ωB97M(2)": 1.0}}, "spread_across_methods_in_powers_of_ten": {"100 °C": 3.1, "200 °C": 2.5, "300 °C": 2.0, "400 °C": 1.7}, "°C_at_which_the_forward_rate_reaches_0.01_per_s": {"ωB97M-V": 280, "PBE0-D3(BJ)": 210, "r²SCAN-D4": 195, "ωB97M(2)": 260}, "°C_at_which_Zr(CH3O)(MeCp)2(CH3) → Zr(HCHO)(MeCp)2 + CH4_alone_would_split_1%_of_10_Pa_of_its_reactant_at_equilibrium": {"ωB97M-V": 50, "PBE0-D3(BJ)": 30, "r²SCAN-D4": "under 25", "ωB97M(2)": 30}}, "species": [{"species": "Zr(CH3O)(MeCp)2(CH3)", "spin_in_ωB97M-V": "singlet", "in_PBE0-D3(BJ)": {"ligands": [{"ligand": "CH3", "count": 1, "distances_Å": {"Zr–C": [2.281]}, "summed_bond_order": 0.82, "intrinsic_charge_e": -0.38}, {"ligand": "MeCp", "count": 1, "distances_Å": {"Zr–C": [2.51, 2.523, 2.532, 2.543, 2.561]}, "summed_bond_order": 1.15, "intrinsic_charge_e": -0.29}, {"ligand": "MeCp", "count": 1, "distances_Å": {"Zr–C": [2.515, 2.54, 2.55, 2.554, 2.57]}, "summed_bond_order": 1.13, "intrinsic_charge_e": -0.31}, {"ligand": "CH3O", "count": 1, "distances_Å": {"Zr–O": [1.94]}, "summed_bond_order": 0.98, "intrinsic_charge_e": -0.36}], "centre's_charge_e": {"intrinsic": 1.34, "Bader": 2.21}, "dipole_moment_D": 1.72, "highest_filled_level_eV": -6.19, "orbital_gap_eV": 5.75, "zero_point_energy_kJ_per_mol": 790.4, "entropy_at_298_K_J_per_mol_K": 577, "atoms_Å": "Zr 0.000 0.000 0.000; C 0.204 -2.196 0.584; H 0.811 -2.379 1.475; H 0.652 -2.761 -0.240; H -0.790 -2.613 0.770; C 2.029 -1.213 -2.657; H 1.264 -0.964 -3.392; H 1.839 -2.227 -2.304; H 2.994 -1.219 -3.173; C 2.041 -0.239 -1.529; C 1.639 1.113 -1.577; H 1.228 1.614 -2.441; C 1.833 1.688 -0.304; H 1.622 2.710 -0.031; C 2.365 0.691 0.541; H 2.632 0.810 1.580; C 2.486 -0.492 -0.213; H 2.853 -1.439 0.150; C -3.259 1.423 -0.152; H -2.918 2.136 -0.904; H -4.115 1.867 0.363; H -3.605 0.528 -0.668; C -2.176 1.097 0.818; C -2.036 -0.101 1.538; H -2.678 -0.965 1.449; C -0.905 0.005 2.384; H -0.545 -0.758 3.056; C -0.333 1.267 2.177; H 0.543 1.660 2.670; C -1.095 1.930 1.183; H -0.920 2.927 0.806; C -1.477 -0.166 -2.915; H -0.768 0.407 -3.527; H -2.458 0.317 -3.004; H -1.559 -1.169 -3.349; O -1.073 -0.238 -1.598"}}, {"species": "Zr(CH3O)(MeCp)2", "spin_in_ωB97M-V": "doublet", "spins_relaxed_in_DFT": ["doublet"], "in_PBE0-D3(BJ)": {"ligands": [{"ligand": "MeCp", "count": 1, "distances_Å": {"Zr–C": [2.489, 2.492, 2.494, 2.524, 2.538]}, "summed_bond_order": 1.22, "intrinsic_charge_e": -0.35}, {"ligand": "MeCp", "count": 1, "distances_Å": {"Zr–C": [2.498, 2.5, 2.502, 2.537, 2.538]}, "summed_bond_order": 1.19, "intrinsic_charge_e": -0.36}, {"ligand": "CH3O", "count": 1, "distances_Å": {"Zr–O": [1.942]}, "summed_bond_order": 0.97, "intrinsic_charge_e": -0.37}], "centre's_charge_e": {"intrinsic": 1.09, "Bader": 1.86}, "atoms_Å": "Zr 0.000 0.000 0.000; C -0.670 3.265 1.170; H -1.334 3.947 1.709; H 0.334 3.388 1.577; H -0.651 3.580 0.126; C -1.138 1.855 1.305; C -2.114 1.216 0.498; H -2.671 1.682 -0.301; C -2.289 -0.103 0.982; H -2.974 -0.835 0.586; C -1.388 -0.303 2.050; H -1.283 -1.201 2.639; C -0.692 0.914 2.249; H 0.084 1.085 2.981; C 2.556 -0.926 -2.185; H 2.908 -1.548 -3.013; H 3.234 -1.076 -1.343; H 2.636 0.117 -2.493; C 1.154 -1.276 -1.817; C 0.754 -2.228 -0.849; H 1.417 -2.825 -0.241; C -0.659 -2.298 -0.852; H -1.261 -2.929 -0.216; C -1.137 -1.380 -1.800; H -2.174 -1.178 -2.025; C -0.023 -0.735 -2.388; H -0.061 0.010 -3.169; C 2.741 1.805 0.433; H 3.671 1.388 0.029; H 2.870 1.922 1.517; H 2.609 2.805 0.003; O 1.662 0.996 0.142"}}, {"species": "CH3", "spin_in_ωB97M-V": "doublet", "in_PBE0-D3(BJ)": {"bond_lengths_Å": {"C–H": [1.08]}, "atoms_Å": "C 0.000 0.000 0.000; H 0.208 0.568 0.894; H -0.318 -1.029 0.076; H 0.110 0.460 -0.970"}}, {"species": "Zr(CH3O)(MeCp)(CH3)", "spin_in_ωB97M-V": "doublet", "spins_relaxed_in_DFT": ["doublet"], "in_PBE0-D3(BJ)": {"ligands": [{"ligand": "CH3", "count": 1, "distances_Å": {"Zr–C": [2.256]}, "summed_bond_order": 0.79, "intrinsic_charge_e": -0.44}, {"ligand": "MeCp", "count": 1, "distances_Å": {"Zr–C": [2.446, 2.477, 2.481, 2.559, 2.578]}, "summed_bond_order": 1.23, "intrinsic_charge_e": -0.37}, {"ligand": "CH3O", "count": 1, "distances_Å": {"Zr–O": [1.922]}, "summed_bond_order": 1.04, "intrinsic_charge_e": -0.34}], "centre's_charge_e": {"intrinsic": 1.16, "Bader": 1.88}, "atoms_Å": "Zr 0.000 0.000 0.000; C -1.445 1.110 1.329; H -2.204 1.586 0.693; H -0.935 1.912 1.875; H -1.983 0.498 2.059; C -3.345 -0.699 -1.144; H -3.804 -0.454 -0.186; H -3.288 0.216 -1.736; H -4.014 -1.387 -1.669; C -2.000 -1.314 -0.959; C -1.556 -2.025 0.167; H -2.128 -2.180 1.070; C -0.229 -2.465 -0.058; H 0.365 -3.066 0.613; C 0.144 -2.034 -1.351; H 1.097 -2.209 -1.829; C -0.936 -1.296 -1.897; H -0.975 -0.856 -2.882; C 2.989 1.406 -0.175; H 3.230 1.647 -1.216; H 3.058 2.327 0.413; H 3.744 0.706 0.198; O 1.718 0.858 -0.078"}}, {"species": "MeCp", "spin_in_ωB97M-V": "doublet", "in_PBE0-D3(BJ)": {"bond_lengths_Å": {"C–H": [1.08, 1.09], "C–C": [1.35, 1.38, 1.41, 1.45, 1.46, 1.48]}, "atoms_Å": "C 0.000 0.000 0.000; H 0.446 0.921 -0.373; H -1.075 0.029 -0.204; H 0.399 -0.838 -0.580; C 0.255 -0.192 1.443; C 0.974 0.672 2.300; H 1.438 1.600 2.006; C 0.967 0.113 3.557; H 1.430 0.522 4.445; C 0.223 -1.146 3.503; H 0.053 -1.803 4.343; C -0.203 -1.323 2.229; H -0.781 -2.150 1.843"}}, {"species": "Zr(MeCp)2(CH3)", "spin_in_ωB97M-V": "doublet", "spins_relaxed_in_DFT": ["doublet"], "in_PBE0-D3(BJ)": {"ligands": [{"ligand": "CH3", "count": 1, "distances_Å": {"Zr–C": [2.281]}, "summed_bond_order": 0.77, "intrinsic_charge_e": -0.44}, {"ligand": "MeCp", "count": 1, "distances_Å": {"Zr–C": [2.466, 2.478, 2.483, 2.517, 2.535]}, "summed_bond_order": 1.29, "intrinsic_charge_e": -0.32}, {"ligand": "MeCp", "count": 1, "distances_Å": {"Zr–C": [2.467, 2.473, 2.498, 2.499, 2.541]}, "summed_bond_order": 1.28, "intrinsic_charge_e": -0.32}], "centre's_charge_e": {"intrinsic": 1.07, "Bader": 1.77}, "atoms_Å": "Zr 0.000 0.000 0.000; C 1.099 -1.855 -0.746; H 0.775 -2.811 -0.327; H 0.831 -1.880 -1.816; H 2.190 -1.820 -0.701; C 2.313 0.918 -2.532; H 2.825 -0.039 -2.431; H 3.038 1.647 -2.906; H 1.536 0.808 -3.290; C 1.742 1.370 -1.231; C 2.263 1.100 0.049; H 3.127 0.484 0.251; C 1.451 1.731 1.020; H 1.616 1.733 2.086; C 0.420 2.408 0.329; H -0.359 3.003 0.780; C 0.585 2.169 -1.057; H -0.027 2.568 -1.852; C -1.086 -2.655 2.118; H -0.372 -2.350 2.883; H -1.921 -3.150 2.621; H -0.602 -3.392 1.477; C -1.573 -1.486 1.332; C -1.999 -1.497 -0.012; H -1.981 -2.359 -0.662; C -2.431 -0.194 -0.369; H -2.857 0.102 -1.316; C -2.266 0.627 0.769; H -2.511 1.675 0.833; C -1.718 -0.163 1.807; H -1.484 0.172 2.807"}}, {"species": "CH3O", "spin_in_ωB97M-V": "doublet", "in_PBE0-D3(BJ)": {"bond_lengths_Å": {"C–H": [1.1, 1.11], "C–O": [1.35]}, "atoms_Å": "C 0.000 0.000 0.000; H 0.442 -0.913 -0.423; H -1.065 0.090 -0.254; H 0.047 -0.116 1.100; O 0.713 1.119 -0.273"}}, {"species": "Zr(HCHO)(MeCp)2", "spin_in_ωB97M-V": "singlet", "spins_relaxed_in_DFT": ["singlet", "triplet"], "in_PBE0-D3(BJ)": {"ligands": [{"ligand": "HCHO", "count": 1, "distances_Å": {"Zr–C": [2.183], "Zr–O": [1.988]}, "summed_bond_order": 1.68, "intrinsic_charge_e": -0.62}, {"ligand": "MeCp", "count": 2, "distances_Å": {"Zr–C": [2.497, 2.506, 2.515, 2.532, 2.563]}, "summed_bond_order": 1.14, "intrinsic_charge_e": -0.32}], "centre's_charge_e": {"intrinsic": 1.26, "Bader": 2.05}, "atoms_Å": "Zr 0.000 0.000 0.000; C -1.181 -0.648 1.718; H -0.777 -0.625 2.732; H -2.272 -0.616 1.709; O -0.635 -1.648 0.913; C -3.180 -1.289 -0.903; H -4.052 -0.868 -0.404; H -2.716 -2.013 -0.228; H -3.525 -1.824 -1.789; C -2.214 -0.216 -1.274; C -2.148 1.087 -0.726; H -2.816 1.482 0.024; C -1.093 1.790 -1.356; H -0.812 2.815 -1.169; C -0.484 0.918 -2.281; H 0.342 1.154 -2.935; C -1.173 -0.316 -2.221; H -0.947 -1.195 -2.809; C 1.987 -1.326 2.624; H 1.863 -0.913 3.625; H 2.926 -1.880 2.603; H 1.172 -2.032 2.443; C 1.987 -0.242 1.601; C 2.493 -0.329 0.287; H 2.957 -1.205 -0.146; C 2.306 0.913 -0.363; H 2.618 1.158 -1.366; C 1.666 1.777 0.549; H 1.396 2.805 0.366; C 1.457 1.062 1.752; H 1.002 1.448 2.650"}}, {"species": "CH4", "spin_in_ωB97M-V": "singlet", "in_PBE0-D3(BJ)": {"bond_lengths_Å": {"C–H": [1.09]}, "atoms_Å": "C 0.000 0.000 0.000; H 0.445 -0.873 -0.475; H -1.022 0.125 -0.354; H -0.004 -0.137 1.080; H 0.582 0.885 -0.251"}}, {"species": "Zr(cyclo[C(CH2)CHCHCHCH])(MeCp)(CH3)", "spin_in_ωB97M-V": "singlet", "spins_relaxed_in_DFT": ["singlet", "triplet"], "in_PBE0-D3(BJ)": {"ligands": [{"ligand": "cyclo[C(CH2)CHCHCHCH]", "count": 1, "distances_Å": {"Zr–C": [2.26, 2.373, 2.394, 2.41, 2.572, 2.589]}, "summed_bond_order": 2.14, "intrinsic_charge_e": -0.49}, {"ligand": "CH3", "count": 1, "distances_Å": {"Zr–C": [2.273]}, "summed_bond_order": 0.79, "intrinsic_charge_e": -0.41}, {"ligand": "MeCp", "count": 1, "distances_Å": {"Zr–C": [2.483, 2.49, 2.507, 2.529, 2.542]}, "summed_bond_order": 1.2, "intrinsic_charge_e": -0.28}], "centre's_charge_e": {"intrinsic": 1.17, "Bader": 1.98}, "atoms_Å": "Zr 0.000 0.000 0.000; C 0.411 1.003 -2.111; H 0.058 0.457 -2.982; H 0.274 2.077 -2.187; C 1.623 0.527 -1.483; C 2.087 1.140 -0.274; H 2.042 2.198 -0.066; C 2.490 0.134 0.631; H 2.892 0.288 1.621; C 2.339 -1.110 -0.009; H 2.577 -2.072 0.419; C 1.830 -0.879 -1.298; H 1.523 -1.642 -1.999; C -0.825 -2.094 -0.317; H -0.111 -2.919 -0.331; H -1.690 -2.398 0.276; H -1.184 -1.976 -1.357; C -3.548 0.167 -0.016; H -3.552 0.502 -1.054; H -3.587 -0.923 -0.012; H -4.464 0.534 0.453; C -2.347 0.672 0.710; C -1.632 1.857 0.419; H -1.857 2.543 -0.384; C -0.589 1.992 1.360; H 0.121 2.803 1.410; C -0.647 0.883 2.236; H 0.009 0.697 3.072; C -1.736 0.080 1.837; H -2.039 -0.849 2.296"}}, {"species": "CH3OH", "spin_in_ωB97M-V": "singlet", "in_PBE0-D3(BJ)": {"bond_lengths_Å": {"C–H": [1.09, 1.1], "C–O": [1.41], "O–H": [0.96]}, "atoms_Å": "C 0.000 0.000 0.000; H -0.358 0.795 -0.663; H -0.805 -0.722 0.130; H 0.231 0.434 0.979; O 1.096 -0.699 -0.547; H 1.821 -0.085 -0.672"}}], "relaxed_again_in_plane_waves": {"method": "From the same search, relaxed in rev-vdW-DF2 with the spin held, and with vibrations by finite differences. Its entropy is harmonic, at 1 bar, with softer modes raised to 50 cm⁻¹.", "species": [{"species": "Zr(CH3O)(MeCp)2(CH3)", "in_rev-vdW-DF2": {"spin": "singlet", "entropy_at_298_K_J_per_mol_K": 598, "wavenumbers_cm⁻¹_(imaginary_as_negative)": "23 32 59 71 82 103 117 127 140 150 167 191 205 220 222 246 273 291 316 325 328 336 340 444 468 556 600 605 607 615 621 627 629 767 773 779 783 819 839 842 845 868 874 924 928 965 967 1016 1017 1020 1028 1038 1042 1056 1066 1122 1131 1137 1143 1223 1226 1230 1241 1348 1353 1364 1367 1382 1394 1395 1398 1400 1404 1424 1431 1435 1442 1444 1449 1454 1489 1490 2872 2912 2921 2938 2938 2940 2987 2992 2993 2993 3021 3026 3117 3118 3127 3132 3139 3141 3151 3153"}}]}, "run_times": ["search over shapes, conformers and spins, with the learned potential OrbMol-v2, 5 runs (30 to 36 atoms): 181 to 343 s each on 16 vCPUs (AMD EPYC, Intel Xeon).", "rev-vdW-DF2 relaxations and vibrations in plane waves, in the DFT code (36 atoms): 3,548 s on 16 vCPUs (AMD EPYC).", "single points in four functionals in plane waves, in the DFT code, 9 runs (23 to 36 atoms): 137 to 247 s each on 16 vCPUs (AMD EPYC, Intel Xeon).", "PBE0-D3(BJ) relaxations and vibrations, in the DFT code, 5 runs (30 to 36 atoms): 1,085 to 2,199 s each on 16 vCPUs (AMD EPYC, Intel Xeon).", "single points in four functionals, with PBE0's charges and bond orders, in the DFT code, 7 runs (30 to 36 atoms): 298 to 992 s each on 16 vCPUs (AMD EPYC, Intel Xeon).", "survey of the ways to fall apart, with the learned potential OrbMol-v2 (36 atoms): 248 s on 16 vCPUs (AMD EPYC).", "PBE0 single points without and with spin–orbit coupling, in the DFT code, 7 runs (30 to 36 atoms): 34 to 272 s each on 16 vCPUs (AMD EPYC, Intel Xeon).", "CCSD(T), not tried on CPUs once it had given no value on a GPU, 7 runs: 1 to 4 s each on 4 vCPUs (AMD EPYC, Intel Xeon).", "search over shapes, conformers and spins, with the learned potential OrbMol-v2, 6 runs (4 to 23 atoms): 13 to 205 s each on 4 vCPUs (AMD EPYC, Intel Xeon).", "PBE0-D3(BJ) relaxations and vibrations, in the DFT code, 5 runs (4 to 13 atoms): 8 to 56 s each on 4 vCPUs (AMD EPYC).", "single points in four functionals, with PBE0's charges and bond orders, in the DFT code, 5 runs (4 to 13 atoms): 8 to 61 s each on 4 vCPUs (AMD EPYC).", "PBE0 single points without and with spin–orbit coupling, in the DFT code, 5 runs (4 to 13 atoms): 3 to 22 s each on 4 vCPUs (AMD EPYC).", "CCSD(T) in a triple-zeta basis, and MP2 in a quadruple-zeta one, in the DFT code, 4 runs (4 to 6 atoms): 4 to 20 s each on 4 vCPUs (AMD EPYC).", "single points in four functionals in plane waves, in the DFT code, 5 runs (4 to 13 atoms): 44 to 134 s each on 8 vCPUs (AMD EPYC).", "PBE0-D3(BJ) relaxations and vibrations, in the DFT code (23 atoms): 769 s on 8 vCPUs (AMD EPYC).", "single points in four functionals, with PBE0's charges and bond orders, in the DFT code (23 atoms): 358 s on 8 vCPUs (AMD EPYC).", "PBE0 single points without and with spin–orbit coupling, in the DFT code (23 atoms): 135 s on 8 vCPUs (AMD EPYC).", "single points in four functionals in plane waves, in the DFT code, in which at least one calculation stopped for want of memory (23 atoms): 66 s on 8 vCPUs (AMD EPYC).", "CCSD(T) in a triple-zeta basis, and MP2 in a quadruple-zeta one, in the DFT code (13 atoms): 173 s on 16 vCPUs (AMD EPYC).", "search for a saddle point, with the learned potential OrbMol-v2, 6 runs (36 atoms): 680 to 1,092 s each on 16 vCPUs (AMD EPYC, Intel Xeon).", "PBE0-D3(BJ) saddle search and vibrations, in the DFT code, 2 runs (36 atoms): 631 to 3,818 s each on 16 vCPUs (Intel Xeon)."]}